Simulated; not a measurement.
{"formula": "NaPb2SbBr8", "space_group": "P2/m", "property": "band gap", "method": {"name": "HSE06, without phonons or spin–orbit coupling, but for the values that name the coupling", "program": "dft", "known_error": "In our tests on ten halides of Tl or Pb, HSE06 without spin–orbit coupling missed the measured gap by 0.3 eV on average, either way."}, "notes": ["HSE06's band edges were sought on its k-mesh, at points where the ground state's bands lie at or near their edges, and where its own levels pointed to a narrower gap. So a place that symmetry doesn't fix is usually taken from those bands, and is only rough.", "The change that spin–orbit coupling makes to the gap is from HSE06 made self-consistent with it.", "In our tests on five halides of Tl or Pb, HSE06's gap with the coupling was 0.4 to 1.0 eV narrower than the measured one.", "Coordinates of k are in the reciprocal axes of the conventional cell."], "structure": {"cell": {"a": 6.67, "b": 8.656, "c": 7.044, "beta": 90.5}, "sites": [["Na", "1a", 0, 0, 0], ["Pb", "2l", 0.5, 0.2454, 0.5], ["Sb", "1b", 0, 0.5, 0], ["Br", "2m", 0.2488, 0, 0.6555], ["Br", "2n", 0.2252, 0.5, 0.6649], ["Br", "4o", 0.2437, 0.261, 0.1424]], "relaxed_in": "r²SCAN+rVV10", "starting_structure": "a calculated one from the Alexandria database"}, "values": {"band_gap_eV": 2.68, "gap_type": "indirect", "valence_top_at": "zone-boundary point k = (0, 0.5, 0)", "conduction_bottom_at": "zone-boundary point k = (0.5, 0, 0)", "least_direct_gap_eV": 3.03, "least_direct_gap_at": "near k = (0.1, 0.48, −0.16)", "band_gap_with_spin_orbit_eV": 2.16, "least_direct_gap_with_spin_orbit_eV": 2.66}, "ground_state": {"method": "r²SCAN+rVV10", "program": "dft", "energy_above_hull_meV_per_atom": 44, "band_gap_eV": 2.31, "band_gap_with_spin_orbit_eV": 1.83, "magnetic_order": "none"}, "run_times": {"this_property": ["HSE06 single point with band energies, 2 runs (12 atoms): 7 s (12 k-points, bands at 4 k-points) and 30 s (36 k-points, bands at 7 k-points) on 16 vCPUs.", "HSE06+SOC single point with band energies (12 atoms, 12 k-points, bands at 4 k-points): 2.1 min on 16 vCPUs (Intel Xeon).", "Together these used 44 vCPU-minutes."]}}